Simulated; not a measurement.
{"title": "AlCl₃(g) → AlCl₂* + Cl*, at whichever two nearby dimer atoms give the lowest path (bare Si and bare Si) on Si(001)-2×1", "sort": "dissociative adsorption", "process": "epitaxy on Si from the vapour, or its doping, pretreatment or contamination", "equation": "AlCl₃(g) → AlCl₂* + Cl*", "surface": "Si(001)-2×1: rows of dimers, eight to a cell. It is clean. The site is whichever two nearby dimer atoms give the lowest path (Si and Si), which are bare. In the equation, * marks a group on the surface.", "molecules": ["aluminium trichloride"], "series": [{"series": "dissociative adsorption, as the reaction changes (crystal: Si; face: (001)-2×1; cover of the other sites: none; at whichever two nearby dimer atoms give the lowest path (bare Si and bare Si))", "what_changes": "the reaction", "here": "AlCl₃(g) → AlCl₂* + Cl*"}, {"series": "dissociative adsorption, as the crystal changes (reaction: AlCl₃(g) → AlCl₂* + Cl*; face: (001)-2×1; cover of the other sites: none; site: whichever two nearby dimer atoms give the lowest path)", "what_changes": "the crystal", "here": "Si, at whichever two nearby dimer atoms give the lowest path (bare Si and bare Si)"}], "method": {"slab": "The slab has 7 atomic layers, and was built at the bulk's r²SCAN+rVV10 lattice constants. Its lowest two layers are held, as is the underside's ending of H. The top's reconstruction and cover were chosen, and weren't tested against others. For this record DFT relaxed all but the 64 held atoms of the slab's 144 (Si₁₁₂H₃₂), in a periodic cell of 15.37 by 15.37 Å at 90° (2.36 nm²) that is 25 Å high. Any DFT that went into making the slab beforehand, as for its lattice constants, was done in our DFT code, another plane-wave PAW code.", "dft": "Plane-wave PAW DFT in VASP 6.6.1, with a cutoff of 500 eV, the single k-point (0.25, 0.25), Gaussian smearing of 0.02 eV and a dipole correction. Each gas is one molecule in a box, at the same cutoff. The PAW datasets are VASP's Al, Cl_h, H_GW and Si, whose projectors are applied in real space on slabs. Structures were converged on r²SCAN+rVV10's own forces, to 0.03 eV/Å unless a doubt says otherwise, by our optimiser, in which a learned potential only chooses the next point. Each energy is then a single point from a fresh start, with its total moment held at a whole number. Where a closed shell on a slab had orbitals that polarise easily, or a narrow gap, a start with opposed moments was tried too, and a triplet if that won, if the gap was narrow or, in r²SCAN+rVV10, if one atom had filled and empty levels close together. A molecule with a small gap was tried at other total moments. Other methods began from r²SCAN+rVV10's moments, and on a slab kept an open shell's total. The lowest state is given, and that search can miss a lower one. The values in HSE06-D3(BJ), rev-vdW-DF2 and RPBE are such single points on r²SCAN+rVV10's structures, and not those methods' own minima or saddles. RPBE has no dispersion term, so can put a state that dispersion binds, as it does a large adsorbed molecule, far too high. Short launches in RPBE start each run, seed its spins, and print the charges of r²SCAN+rVV10's orbitals, which they then hold still. Their energies and forces, of which VASP can warn, aren't used.", "search": "Paths were searched with the potential PET-MAD (PET-MAD-S 1.6, learned from r²SCAN without spin), with D3(BJ) added. From 10 choices of reacting atoms it relaxed 336 poses with the bonds half made, tried to climb from 51 of them to saddles, and drove the bonds from 30 other starts, and found 17 paths, repeats included. The choices were of these sorts: the two halves go to the two atoms of one dimer; the two halves go to neighbouring atoms of two dimers in one row; the two halves go to facing atoms of two dimer rows; the two halves go to opposite ends of two neighbouring dimers. One of the lowest paths was then tried in DFT. Each saddle has a negative curvature in DFT, and was followed down on both sides. A lower path, or another reaction altogether, may exist. Any barrier between the gas and the path's start wasn't searched for in DFT.", "zero_point_terms": "They are harmonic, from the vibrations of 10 atoms at and around the reacting bonds, with all the others held. Each is for r²SCAN+rVV10's own states, and needn't suit a method whose value is between others. DFT's are from central differences of 0.03 Å, which soften the turning of an X–H, so that a free H₂'s or HF's reads up to about 200i cm⁻¹. "}, "known_errors": ["This sort of step missed our check against measurements. Against 3 measured activation energies of hydrides' and HCl's sticking on Si(001) and Ge(001), with zero-point terms added and the lowest of our mechanisms for each, r²SCAN+rVV10 was off by 0.33 eV on average (98% of their mean size), and too low in each. On the same structures the error was 0.26 eV (77%) in HSE06-D3(BJ), 0.21 eV (62%) in rev-vdW-DF2, 0.19 eV (57%) in RPBE. An apparent activation energy of sticking is only a rough measure of the saddle's energy from the gas. These checks, and any counts of repeated searches, are from calculations in our DFT code, another code. On our DFT code's structures for 81 cases, VASP's barriers and energies differed from that code's by a mean 0.016 eV in r²SCAN+rVV10 (1.4% of their mean size), by 0.009 eV or less in HSE06-D3(BJ) and RPBE (under 1%), and by 0.031 eV in rev-vdW-DF2 (3%). In the 38 quickest of 64 cases that were repeated whole, r²SCAN+rVV10's values differed by a median 0.013 eV (1%). But three of those searches ended with another path or site, and had values up to fourfold, or 1.5 eV, apart.", "In 94 random steps of this kind, a second search with two to four times the tries found a path more than 0.1 eV lower, or one with no barrier, in 6, where barriers averaged 1.0 eV. Six slower ones hadn't ended, and neither search can find a mechanism that wasn't among its routes.", "In our DFT code, a finer k-mesh moved barriers and reaction energies by under 0.01 eV on average (under 1%), and by 0.17 eV at most.", "Energies are electronic ones, extrapolated to no smearing, with no zero-point, thermal or entropy terms and no spin–orbit coupling. They hold for this slab and coverage, and the slab's size wasn't varied for this case."], "doubts": ["Some of these results are doubtful; see the notes after them."], "reacting_bonds": {"site_and_mechanism": "the two halves go to the two atoms of one dimer", "bonds_to_form": ["Al145–Si12", "Cl146–Si11"], "bonds_to_break": ["Al145–Cl146"]}, "outcome": "One saddle was found on the path.", "values": [{"quantity": "barrier", "definition": "The energy of the saddle less that of the adsorbed complex. The path itself starts 0.12 eV above the latter, and no barrier between those two was calculated.", "eV": {"r²SCAN+rVV10": 0.24, "HSE06-D3(BJ)": 0.21, "rev-vdW-DF2": 0.25, "RPBE": 0.01}, "agreement": "The slab's 3 methods with dispersion span 0.04 eV, or 17% of r²SCAN+rVV10's value.", "zero_point_term_to_add_eV": {"r²SCAN+rVV10": 0.01}}, {"quantity": "saddle's energy from the gas", "definition": "The energy of the saddle less that of the reactants apart. It's negative where the saddle lies below the gas's level.", "eV": {"r²SCAN+rVV10": -1.93, "HSE06-D3(BJ)": -2.13, "rev-vdW-DF2": -1.82, "RPBE": -1.2}, "agreement": "The slab's 3 methods with dispersion agree on the sign, and span 0.31 eV, or 16% of r²SCAN+rVV10's value. RPBE, without dispersion, has the same sign as r²SCAN+rVV10.", "zero_point_term_to_add_eV": {"r²SCAN+rVV10": 0.04}}, {"quantity": "reverse barrier", "definition": "The energy of the saddle less that of the path's end.", "eV": {"r²SCAN+rVV10": 0.03, "HSE06-D3(BJ)": 0.03, "rev-vdW-DF2": 0.03, "RPBE": 0.0}, "agreement": "The slab's 3 methods with dispersion span 0.00 eV.", "zero_point_term_to_add_eV": {"r²SCAN+rVV10": 0.0}}, {"quantity": "adsorption energy", "definition": "The energy of the adsorbed complex less that of the reactants apart. It's negative where the gas binds, before it reacts. Only places near the reacting sites were searched.", "eV": {"r²SCAN+rVV10": -2.17, "HSE06-D3(BJ)": -2.34, "rev-vdW-DF2": -2.07, "RPBE": -1.21}, "agreement": "The slab's 3 methods with dispersion agree on the sign, and span 0.27 eV, or 12% of r²SCAN+rVV10's value. RPBE, without dispersion, has the same sign as r²SCAN+rVV10.", "zero_point_term_to_add_eV": {"r²SCAN+rVV10": 0.03}}, {"quantity": "reaction energy", "definition": "The energy of the path's end less that of the reactants apart. It's negative where the step releases energy. The product is the minimum in which this path ends, and may not be the lowest.", "eV": {"r²SCAN+rVV10": -1.96, "HSE06-D3(BJ)": -2.16, "rev-vdW-DF2": -1.85, "RPBE": -1.19}, "agreement": "The slab's 3 methods with dispersion agree on the sign, and span 0.31 eV, or 16% of r²SCAN+rVV10's value. RPBE, without dispersion, has the same sign as r²SCAN+rVV10.", "zero_point_term_to_add_eV": {"r²SCAN+rVV10": 0.04}}, {"quantity": "reaction energy to the lowest product found", "definition": "The same equation's energy, to the lowest product of a separate search over sites and conformers, which a learned potential proposed and DFT relaxed. No path to that product was calculated. This case's series take this value. Its route or site, before it relaxed: the two halves go to opposite ends of two neighbouring dimers. In it Si11 is bonded to Si12, Si23, Si27 and Al145; Si16 is bonded to Cl146, Si28, Si32 and Si15; Al145 is bonded to Cl147, Cl148, Si15 and Si11; Cl146 is bonded to Si16.", "eV": {"r²SCAN+rVV10": -2.3, "HSE06-D3(BJ)": -2.45, "rev-vdW-DF2": -2.15, "RPBE": -1.37}, "agreement": "The slab's 3 methods with dispersion agree on the sign, and span 0.30 eV, or 13% of r²SCAN+rVV10's value. RPBE, without dispersion, has the same sign as r²SCAN+rVV10."}], "rate_constants": {"about": "log₁₀ of rates in s⁻¹ over one saddle at one site, by harmonic transition-state theory. Each takes its method's energies, and r²SCAN+rVV10's quantum vibrations of the atoms that the zero-point terms cover, with those under 50 cm⁻¹ raised to that. The spread is that of the methods with dispersion. It isn't the whole error, since tunnelling, other paths, anharmonic motion and the other atoms' entropy are left out. None is given where a barrier is too low for the theory, or from a molecule that the method binds by under 3kT. They haven't been checked against measurements, and aren't rates of growth or etching.", "tables": [{"of": "From the adsorbed complex over the saddle. The molecule can desorb instead, so this doesn't rank gases by how readily they react. ", "rates": [{"celsius": 400, "log10_per_second": {"r²SCAN+rVV10": 10.6, "HSE06-D3(BJ)": 10.8, "rev-vdW-DF2": 10.5, "RPBE": null}, "spread_in_decades": 0.3}, {"celsius": 600, "log10_per_second": {"r²SCAN+rVV10": 11.0, "HSE06-D3(BJ)": 11.2, "rev-vdW-DF2": 10.9, "RPBE": null}, "spread_in_decades": 0.3}, {"celsius": 800, "log10_per_second": {"r²SCAN+rVV10": 11.2, "HSE06-D3(BJ)": 11.4, "rev-vdW-DF2": 11.2, "RPBE": null}, "spread_in_decades": 0.2}, {"celsius": 1000, "log10_per_second": {"r²SCAN+rVV10": 11.4, "HSE06-D3(BJ)": 11.5, "rev-vdW-DF2": 11.4, "RPBE": null}, "spread_in_decades": 0.1}]}, {"of": "Backwards from the path's end over the saddle.", "rates": [{"celsius": 400, "log10_per_second": {"r²SCAN+rVV10": 11.9, "HSE06-D3(BJ)": 11.9, "rev-vdW-DF2": null, "RPBE": null}}, {"celsius": 600, "log10_per_second": {"r²SCAN+rVV10": 12.0, "HSE06-D3(BJ)": 11.9, "rev-vdW-DF2": null, "RPBE": null}}, {"celsius": 800, "log10_per_second": {"r²SCAN+rVV10": 12.0, "HSE06-D3(BJ)": 12.0, "rev-vdW-DF2": null, "RPBE": null}}, {"celsius": 1000, "log10_per_second": {"r²SCAN+rVV10": 12.0, "HSE06-D3(BJ)": 12.0, "rev-vdW-DF2": null, "RPBE": null}}]}]}, "notes": ["The first search's path had its top at -1.39 eV from the reactants apart in r²SCAN+rVV10, and a saddle at which none of the step's bonds was clearly changing. So the search was repeated from another seed. This record gives the second path. The first's last energy is -1.67 eV.", "HSE06-D3(BJ)'s exact exchange is on VASP's coarser grid (PRECFOCK = Fast). "], "states": {"about": "All of these are r²SCAN+rVV10's, unless a key names another method. An atom's number is its place in the cell, and a bonded neighbour is any atom within about 1.3 times the sum of the covalent radii, which at a saddle can be a mere contact. Energies count from the surface before the step, with any arriving gas far away. An imaginary wavenumber is from DFT's curvature along a direction that the optimiser's model gave, so its size is roughly a lower limit. A slab's gap and edges are those of the whole thin slab at its k-points, surface states and underside included, so they aren't the material's own. Those points omit Γ, so they can overstate even the slab's gap, and serve only to compare states. Where a molecule has no bound empty level, its LUMO is a state of its box. The dipole is the whole cell's, and is positive where its positive end is on top. Bader's charges are left out where their basins were doubtful, and on a slab with covalent bonds between like atoms, where their signs can mislead. Hirshfeld's are on another scale, and are usually several times smaller. ", "in_order": [{"state": "the surface before the step", "is": "a minimum", "bonded_neighbours_Å": {"Si11": "Si12 2.34, Si23 2.38, Si27 2.39", "Si12": "Si24 2.33, Si28 2.33, Si11 2.34"}, "hirshfeld_charges_e": {"Si11": -0.08, "Si12": 0.1}, "gap_eV": {"r²SCAN+rVV10": 0.58, "HSE06-D3(BJ)": 0.94}, "band_edges_from_the_vacuum_eV": {"r²SCAN+rVV10": {"highest_filled": -5.35, "lowest_empty": -4.77}, "HSE06-D3(BJ)": {"highest_filled": -5.49, "lowest_empty": -4.55}}, "dipole_e_Å": -0.33}, {"state": "the arriving gas", "is": "a molecule of AlCl₃", "lengths_Å": {"Al145–Cl146": 2.06}, "bonded_neighbours_Å": {"Al145": "Cl147 2.06, Cl146 2.06, Cl148 2.06", "Cl146": "Al145 2.06"}, "hirshfeld_charges_e": {"Al145": 0.51, "Cl146": -0.17}, "homo_lumo_gap_eV": {"r²SCAN+rVV10": 6.51, "HSE06-D3(BJ)": 7.16}}, {"state": "the adsorbed complex", "is": "a minimum off the path, the lowest that was found with the gas whole, which may lie at another site", "energy_eV": -2.17, "lengths_Å": {"Al145–Cl146": 2.38, "Al145–Si11": 2.45, "Cl146–Si15": 2.26}, "bonded_neighbours_Å": {"Si11": "Si27 2.36, Si23 2.36, Si12 2.37, Al145 2.45", "Si15": "Cl146 2.26, Si27 2.34, Si31 2.37, Si16 2.43", "Al145": "Cl148 2.09, Cl147 2.13, Cl146 2.38, Si11 2.45", "Cl146": "Si15 2.26, Al145 2.38"}, "hirshfeld_charges_e": {"Si11": -0.05, "Si15": 0.09, "Al145": 0.3, "Cl146": -0.01}, "gap_eV": {"r²SCAN+rVV10": 0.58, "HSE06-D3(BJ)": 0.92}, "dipole_e_Å": -0.69, "other_bonds_since_the_reactants": "Si11–Al145 and Si15–Cl146 formed"}, {"state": "the path's start", "is": "a minimum", "energy_eV": -2.05, "lengths_Å": {"Al145–Si12": 2.45, "Cl146–Si11": 2.2, "Al145–Cl146": 2.47}}, {"state": "the saddle", "is": "a saddle", "energy_eV": -1.93, "lengths_Å": {"Al145–Si12": 2.42, "Cl146–Si11": 2.09, "Al145–Cl146": 3.85}, "angles_deg": {"Cl146–Al145–Si12": 68, "Al145–Cl146–Si11": 75}, "bonded_neighbours_Å": {"Si11": "Cl146 2.09, Si23 2.36, Si27 2.36, Si12 2.40", "Si12": "Si28 2.36, Si24 2.36, Si11 2.40, Al145 2.42", "Al145": "Cl148 2.08, Cl147 2.09, Si12 2.42", "Cl146": "Si11 2.09"}, "hirshfeld_charges_e": {"Si11": 0.11, "Si12": -0.06, "Al145": 0.38, "Cl146": -0.11}, "gap_eV": {"r²SCAN+rVV10": 0.63, "HSE06-D3(BJ)": 0.99}, "dipole_e_Å": -0.57}, {"state": "the path's end", "is": "a minimum", "energy_eV": -1.96, "lengths_Å": {"Al145–Si12": 2.42, "Cl146–Si11": 2.08, "Al145–Cl146": 4.09}, "bonded_neighbours_Å": {"Si11": "Cl146 2.08, Si23 2.36, Si27 2.36, Si12 2.40", "Si12": "Si28 2.36, Si24 2.37, Si11 2.40, Al145 2.42", "Al145": "Cl148 2.08, Cl147 2.09, Si12 2.42", "Cl146": "Si11 2.08"}, "hirshfeld_charges_e": {"Si11": 0.11, "Si12": -0.06, "Al145": 0.38, "Cl146": -0.11}, "gap_eV": {"r²SCAN+rVV10": 0.64, "HSE06-D3(BJ)": 1.0}, "dipole_e_Å": -0.57}]}, "structures": {"about": "Positions in Å of the reacting groups and the atoms that hold them, with the vacuum along +z. The slab is periodic in its plane, so two bonded atoms may be printed a cell apart. The minima and saddles are r²SCAN+rVV10's.", "the path's start": "Si11 8.57 7.69 14.83; Si12 10.95 7.69 15.01; Si23 7.78 5.76 13.74; Si24 11.42 5.71 13.81; Si27 7.78 9.61 13.74; Si28 11.42 9.67 13.80; Al145 10.50 7.70 17.42; Cl146 8.07 7.68 16.97; Cl147 10.73 9.51 18.46; Cl148 10.76 5.91 18.48", "the saddle": "Si11 8.52 7.69 14.97; Si12 10.92 7.69 14.97; Si23 7.80 5.79 13.75; Si24 11.42 5.71 13.78; Si27 7.80 9.58 13.75; Si28 11.42 9.67 13.78; Al145 11.62 7.70 17.29; Cl146 7.78 7.69 16.92; Cl147 12.08 9.47 18.28; Cl148 11.81 5.92 18.37", "the path's end": "Si11 8.49 7.69 14.96; Si12 10.89 7.70 14.97; Si23 7.80 5.79 13.74; Si24 11.41 5.71 13.79; Si27 7.80 9.58 13.73; Si28 11.41 9.66 13.77; Al145 11.73 7.86 17.23; Cl146 7.66 7.71 16.87; Cl147 13.25 9.25 17.62; Cl148 11.08 6.67 18.80"}, "notes_on_the_results": {"doubts": ["At the saddle none of the step's own bonds is clearly forming or breaking: each is either well beyond a bond's length or little changed by the unstable mode, in which Cl147 moves most. So it's either a very loose saddle or that of another motion on the way, such as a group's turning. Values that rest on it are this path's, and a better path may lie lower."]}, "run_times": ["relaxations with the learned potential PET-MAD and D3(BJ) (144 atoms): 48 s on 8 vCPUs (AMD EPYC).", "r²SCAN+rVV10 relaxation in VASP, with the learned potential PET-MAD choosing the steps, 15 runs (144 to 148 atoms): 559 to 3,701 s each on 32 vCPUs (AMD EPYC, Intel Xeon).", "r²SCAN+rVV10 single point in VASP, after a rough start in RPBE, 22 runs (144 to 148 atoms): 917 to 5,313 s each on 32 vCPUs (AMD EPYC, Intel Xeon).", "search for the step's paths with the learned potential PET-MAD and D3(BJ), 2 runs (148 atoms): 7,963 to 8,068 s each on 16 vCPUs (AMD EPYC).", "r²SCAN+rVV10 relaxation of a molecule in VASP, with the learned potential PET-MAD choosing the steps (4 atoms): 204 s on 8 vCPUs (AMD EPYC).", "r²SCAN+rVV10 single point of a molecule in VASP, after a rough start in RPBE (4 atoms): 111 s on 8 vCPUs (AMD EPYC).", "r²SCAN+rVV10 search for saddles and their ends in VASP, with the learned potential PET-MAD choosing the steps, 2 runs (148 atoms): 7,603 to 33,212 s each on 32 vCPUs (AMD EPYC, Intel Xeon).", "rev-vdW-DF2 single point of a molecule in VASP, after a rough start in RPBE (4 atoms): 43 s on 8 vCPUs (AMD EPYC).", "RPBE single point of a molecule in VASP, after a rough start in RPBE (4 atoms): 27 s on 8 vCPUs (Intel Xeon).", "HSE06-D3(BJ) single point of a molecule in VASP, after a rough start in RPBE (4 atoms): 38 s on 8 vCPUs (AMD EPYC).", "rev-vdW-DF2 single point in VASP, after a rough start in RPBE, 8 runs (144 to 148 atoms): 420 to 4,805 s each on 16 vCPUs (AMD EPYC, Intel Xeon).", "RPBE single point in VASP, after a rough start in RPBE, 8 runs (144 to 148 atoms): 264 to 1,474 s each on 16 vCPUs (AMD EPYC, Intel Xeon).", "HSE06-D3(BJ) single point in VASP, after a rough start in RPBE, 8 runs (144 to 148 atoms): 1,193 to 2,345 s each on 32 vCPUs (AMD EPYC, Intel Xeon).", "r²SCAN+rVV10 force constants by finite differences in VASP, 8 runs (144 to 148 atoms): 4,603 to 12,039 s each on 32 vCPUs (AMD EPYC).", "r²SCAN+rVV10 force constants by finite differences in VASP (4 atoms): 644 s on 8 vCPUs (AMD EPYC).", "search for the lowest product with the learned potential PET-MAD and D3(BJ) (148 atoms): 396 s on 16 vCPUs (Intel Xeon)."]}